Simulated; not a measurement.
{"formula": "MnTa2O6", "space_group": "P4_2/mnm", "property": "band gap and magnetic moments under pressure", "method": {"name": "r²SCAN+U (U = 1.7 eV on Mn), from cells of slightly less and more volume with the shape and atoms relaxed, at 0 K", "program": "dft", "known_error": "In our tests of r²SCAN on nine mostly stiff crystals without moments, the gap's dE/d ln V was on average 1.0 eV from the measured one and its dE/dP 7 meV per GPa, though a soft crystal's error per GPa can be many times that, and those tests say nothing of a magnet's slopes."}, "notes": ["The slopes leave out spin–orbit coupling, which can change them.", "The remaining notes are on the crystal's structure and ground state.", "In our tests on oxides of divalent Mn or Ni, the gap in r²SCAN with a U was mostly too narrow, by up to 1.8 eV.", "r²SCAN+U can choose the wrong magnetic order, or give one to a crystal that really has none."], "structure": {"cell": {"a": 4.78, "c": 9.316}, "sites": [["Mn", "2a", 0, 0, 0], ["Ta", "4e", 0, 0, 0.3324], ["O", "4f", 0.315, 0.315, 0], ["O", "8j", 0.2929, 0.2929, 0.3182]], "relaxed_in": "r²SCAN+U (U = 1.7 eV on Mn)", "starting_structure": "a guess, made by putting other elements into another crystal's structure, and relaxing or resizing it with learned potentials"}, "values": {"gap_slope_with_pressure_meV_per_GPa": -29.0, "gap_slope_with_log_volume_eV": 5.67, "least_direct_gap_slope_with_log_volume_eV": 5.67, "log_moment_slope_with_log_volume": 0.12, "hydrostatic_bulk_modulus_GPa": 195}, "ground_state": {"method": "r²SCAN+U", "program": "dft", "energy_above_hull_meV_per_atom": 10, "band_gap_eV": 2.31, "band_gap_with_spin_orbit_eV": 2.31, "magnetic_order": "antiferromagnetic"}, "notes_on_the_results": {"notes": ["With 2% less and more volume (steps of 0.02 in ln V), and the shape and atoms relaxed, in the same magnetic order, the pressure changes by +4.08 and −3.73 GPa, which is a bulk modulus of 195 GPa. Each 1% of volume changes a by 0.39% and c by 0.23%.", "The r²SCAN+U gap changes by −115 meV when squeezed and by +112 meV when stretched, so dE/d ln V is 5.67 eV and dE/dP is −29.0 meV per GPa.", "The gap stays direct, so the least direct gap has nearly the same slope.", "The integral of the spin density's size, which is 0.55 μB per atom, changes by −0.25% when squeezed and by +0.23% when stretched, so d ln m/d ln V is 0.12.", "The remaining notes are on the crystal's structure and ground state.", "The crystal's relaxation began in space group P2_1/c with 18 atoms in the primitive cell, and ended within 0.03 Å of the higher symmetry of space group P4_2/mnm.", "The crystal lies 10 meV per atom above another structure of this formula, a measured one (COD 8103683) in space group Pbcn."]}, "run_times": {"this_property": ["r²SCAN+U relaxation in a fixed cell, 6 runs (36 atoms, 90 k-points, spin-polarised): from 41 s to 3.6 min (both of those: 5 steps) on 16 vCPUs, summing to 9.6 min.", "r²SCAN+U single point with band energies, 3 runs (36 atoms, 90 k-points, spin-polarised): from 47 s (bands at 65 k-points) to 77 s (bands at 53 k-points) on 16 vCPUs, summing to 3.4 min.", "Together these used 3.5 vCPU-hours."]}}